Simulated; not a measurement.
{"material": "amorphous Al₀.₆Zr₀.₄O₁.₇ on monolayer MoSe₂", "family": "amorphous insulators on monolayer channels", "design": {"channel": "MoSe2", "host": "Al", "guest": "Zr", "share": 0.4, "nitrogen": 0}, "what": "one periodic stack of amorphous Al₀.₆Zr₀.₄O₁.₇ and monolayer MoSe₂, with two interfaces", "formula": "Al30Mo12Zr20H8O89Se24", "method": "A stack is periodic, with one perfect trigonal prismatic sheet of 12 formula units between the two faces of a film of the insulator. The film was melted and quenched alone by the learned potential PET-MAD, with every mass set to 25 u, and four hydrogens on each face, which extra anions balance (two H₂O in an oxide). Restraints kept it within 21 Å, the anions apart, and each hydrogen on an anion near its face. That potential, with D3's dispersion, laid the sheet on the film and set the stack's height. Then r²SCAN+rVV10 relaxed its atoms for up to about eight steps at Γ, and r²SCAN at one other k-point lined up the sheet and the film's middle by the potentials at their atoms. The insulator's edges are medians over 6 cells of the glass alone, which PET-MAD quenched and r²SCAN relaxed. They are from PBE0 with 1/ε∞ of exact exchange, in one snapshot of PET-MAD's zero-point and 300 K vibrations. The sheet is cut from the 2H crystal, as r²SCAN+rVV10 relaxes that. Its edges are the free sheet's in HSE06, each moved as spin–orbit coupling moves r²SCAN's. The code is our DFT code, but for the crystal, the spin–orbit shifts and the glass's ε∞, which are VASP's.", "check_against_measurements": {"summary": "This method failed its check, against 20 barriers for holes by photoemission on MoS₂ and WS₂ of one or more layers. A change of insulator was 1.31 eV off (root mean square), where 0.5 was allowed and predicting no change gives 1.28. The values were 1.0 eV off, and the worst, one each of TiO₂ and ZnO, 2.5 eV. Three changes of channel on silica were 0.95 eV off, against 0.57. Six conduction edges by internal photoemission were from 0.4 eV too low to 1.4 eV too high. These figures are from before hydrogen was tethered to the anions in the melt. The channel's gap, which the barrier for electrons subtracts, is unchecked, as are the density, the permittivity and the bonds.", "properties": {}}, "caveats": ["The barriers rest on the dipoles of the film's faces, which the potential and the assumed amount of hydrogen set, and the standard errors leave that out. The potential feels no long-range field, and nothing keeps a film unpolarised. So a stack's barriers are for the film's middle, between faces whose own can differ by 2 eV. An insulator that is grown on a sheet may meet it quite differently, and its screening of the sheet's gap isn't included.", "A stack has a gap if r²SCAN gives it over 0.3 eV at its one k-point. The others are averaged in, and the mean is unsound if they are the majority.", "By our own rule, a cell is partly crystallised if its cations' strongest Bragg peak is over half a perfect crystal's. Glassy ones have 0.15 to 0.4 of it, and some lie between.", "The hybrid's gaps of these glasses can miss those of real films by about 2 eV either way. Silica's is 9.9 eV against a measured 8.9 (Afanas'ev and Stesmans, 2000).", "The quick quench leaves defects in some films, such as molecules of water, or silicon with under four anions."], "this_stack": {"electron_barrier_ev": 2.4, "hole_barrier_ev": 2.438, "r2scan_gap_at_one_k_point_ev": 1.996}, "mean_of_all_stacks": {"electron_barrier_ev": 1.943, "hole_barrier_ev": 2.895, "percent_with_a_gap": 100.0}, "partly_crystallised": false, "strongest_bragg_peak_of_the_cations": 0.229, "closest_pair_across_without_hydrogen": {"atoms": "Se–O", "angstrom": 3.03}, "hydrogens_on_no_anion": 0, "oxygens_with_two_or_more_hydrogens": 2, "quench_ps": 14.1, "structure_from_learned_potential": {"lattice_angstrom": [[11.46, 0.0, 0.0], [-5.73, 9.924, 0.0], [0.0, 0.0, 24.461]], "sites_fractional": [["Mo", 0.1622, 0.6514, 0.0736], ["Se", 0.8277, 0.3174, 0.0055], ["Se", 0.8271, 0.3159, 0.1408], ["Mo", 0.3285, 0.9846, 0.0739], ["Se", 0.9935, 0.6481, 0.008], ["Se", 0.9954, 0.6495, 0.1421], ["Mo", 0.1616, 0.1502, 0.0737], ["Se", 0.8292, 0.8163, 0.008], ["Se", 0.8293, 0.8174, 0.1407], ["Mo", 0.3291, 0.4832, 0.0723], ["Se", 0.9945, 0.15, 0.0056], ["Se", 0.995, 0.1511, 0.1409], ["Mo", 0.495, 0.8172, 0.0731], ["Se", 0.1611, 0.4841, 0.0052], ["Se", 0.1643, 0.4853, 0.139], ["Mo", 0.4945, 0.3168, 0.0737], ["Se", 0.161, 0.9831, 0.0065], ["Se", 0.163, 0.9851, 0.1423], ["Mo", 0.6602, 0.6486, 0.074], ["Se", 0.3277, 0.3153, 0.0054], ["Se", 0.3281, 0.3175, 0.141], ["Mo", 0.8283, 0.9849, 0.0737], ["Se", 0.4966, 0.6512, 0.0052], ["Se", 0.4929, 0.6493, 0.1404], ["Mo", 0.6611, 0.1504, 0.0732], ["Se", 0.3281, 0.8179, 0.0056], ["Se", 0.329, 0.8182, 0.1413], ["Mo", 0.8269, 0.4824, 0.0744], ["Se", 0.4946, 0.1504, 0.0057], ["Se", 0.4952, 0.151, 0.1413], ["Mo", 0.9972, 0.817, 0.0747], ["Se", 0.6616, 0.4834, 0.0062], ["Se", 0.66, 0.4828, 0.1421], ["Mo", 0.9943, 0.3169, 0.073], ["Se", 0.6624, 0.9839, 0.0054], ["Se", 0.6607, 0.9839, 0.141], ["O", 0.5267, 0.8319, 0.3369], ["O", 0.3228, 0.997, 0.2973], ["Al", 0.05, 0.508, 0.8012], ["O", 0.7419, 0.0749, 0.6627], ["Al", 0.8253, 0.9518, 0.8305], ["O", 0.863, 0.1941, 0.7636], ["Al", 0.7474, 0.712, 0.7427], ["Al", 0.8332, 0.4903, 0.3316], ["O", 0.0517, 0.7857, 0.3237], ["O", 0.2153, 0.3892, 0.5548], ["O", 0.0769, 0.2336, 0.6704], ["O", 0.2105, 0.2104, 0.7813], ["Al", 0.5642, 0.8067, 0.7387], ["O", 0.3429, 0.157, 0.3763], ["Zr", 0.3106, 0.0585, 0.5891], ["O", 0.252, 0.7896, 0.7233], ["O", 0.1823, 0.1391, 0.5677], ["Zr", 0.4313, 0.2749, 0.4394], ["Zr", 0.547, 0.6909, 0.6222], ["Zr", 0.6281, 0.3706, 0.7533], ["O", 0.7498, 0.5696, 0.3028], ["O", 0.5253, 0.688, 0.486], ["O", 0.6571, 0.4326, 0.6701], ["O", 0.7148, 0.5611, 0.7743], ["O", 0.4772, 0.7965, 0.6718], ["O", 0.0507, 0.8332, 0.7948], ["O", 0.9802, 0.54, 0.2894], ["Zr", 0.3108, 0.7881, 0.6393], ["Al", 0.1655, 0.8332, 0.8441], ["Al", 0.7381, 0.4229, 0.5004], ["Al", 0.8701, 0.7296, 0.3382], ["O", 0.3198, 0.7219, 0.4836], ["O", 0.1673, 0.673, 0.8291], ["O", 0.9782, 0.289, 0.3848], ["Zr", 0.031, 0.2467, 0.3061], ["O", 0.8757, 0.6081, 0.3896], ["Zr", 0.0839, 0.4058, 0.6056], ["O", 0.492, 0.5557, 0.2976], ["O", 0.0889, 0.5511, 0.5634], ["O", 0.8184, 0.1027, 0.3016], ["Al", 0.4507, 0.1557, 0.3217], ["Al", 0.3251, 0.1893, 0.7367], ["O", 0.1794, 0.5482, 0.6701], ["O", 0.4931, 0.236, 0.6009], ["O", 0.5279, 0.313, 0.2947], ["O", 0.6273, 0.8829, 0.567], ["O", 0.7424, 0.1579, 0.4547], ["Al", 0.176, 0.2384, 0.5165], ["O", 0.2872, 0.1924, 0.6618], ["Al", 0.3111, 0.7646, 0.7856], ["O", 0.797, 0.0692, 0.8628], ["Zr", 0.7436, 0.1558, 0.3691], ["Al", 0.9136, 0.8355, 0.6232], ["O", 0.9437, 0.3816, 0.8445], ["Zr", 0.1456, 0.9972, 0.3351], ["Al", 0.7379, 0.5979, 0.5722], ["O", 0.3821, 0.5065, 0.667], ["O", 0.3839, 0.9814, 0.6439], ["O", 0.4562, 0.3644, 0.7312], ["O", 0.7182, 0.5651, 0.4968], ["O", 0.9122, 0.3925, 0.6464], ["Al", 0.0186, 0.5437, 0.6811], ["Al", 0.3988, 0.9022, 0.335], ["Al", 0.4887, 0.8116, 0.52], ["O", 0.5478, 0.4463, 0.3973], ["O", 0.9295, 0.0021, 0.6136], ["O", 0.1971, 0.0096, 0.8602], ["O", 0.6829, 0.1636, 0.5642], ["O", 0.6596, 0.7701, 0.2508], ["O", 0.7398, 0.7425, 0.6026], ["O", 0.8278, 0.8512, 0.477], ["O", 0.724, 0.7338, 0.371], ["O", 0.3559, 0.9112, 0.8261], ["Al", 0.2949, 0.5412, 0.7188], ["O", 0.2847, 0.7312, 0.3044], ["Zr", 0.6957, 0.2931, 0.6271], ["O", 0.8908, 0.7808, 0.6969], ["O", 0.2002, 0.016, 0.7372], ["Zr", 0.9381, 0.2821, 0.4779], ["O", 0.62, 0.706, 0.7002], ["Al", 0.12, 0.6794, 0.3257], ["O", 0.1265, 0.1475, 0.3004], ["O", 0.1021, 0.9432, 0.6385], ["O", 0.1547, 0.4405, 0.7663], ["O", 0.5734, 0.9724, 0.7587], ["O", 0.9391, 0.2422, 0.5588], ["Al", 0.1151, 0.0215, 0.798], ["Al", 0.1398, 0.459, 0.3915], ["O", 0.9956, 0.3342, 0.2421], ["O", 0.3382, 0.0743, 0.5006], ["O", 0.3866, 0.6853, 0.5746], ["O", 0.7547, 0.4457, 0.5714], ["O", 0.0827, 0.6986, 0.645], ["O", 0.4926, 0.9588, 0.4937], ["O", 0.9716, 0.0376, 0.7886], ["Al", 0.987, 0.5987, 0.4377], ["O", 0.3275, 0.5563, 0.4062], ["O", 0.5444, 0.0762, 0.3472], ["O", 0.2965, 0.8772, 0.3939], ["O", 0.815, 0.0066, 0.3958], ["O", 0.7098, 0.8289, 0.7834], ["O", 0.8854, 0.4401, 0.4711], ["Zr", 0.0892, 0.8269, 0.7123], ["Zr", 0.6816, 0.6857, 0.4502], ["Al", 0.5024, 0.0606, 0.799], ["O", 0.6567, 0.2016, 0.821], ["O", 0.186, 0.4435, 0.3227], ["Zr", 0.4626, 0.3802, 0.6464], ["O", 0.3981, 0.6801, 0.7662], ["O", 0.9221, 0.7134, 0.5767], ["Al", 0.108, 0.1088, 0.6349], ["Al", 0.6058, 0.129, 0.4999], ["O", 0.3159, 0.3352, 0.4738], ["Al", 0.5721, 0.4676, 0.323], ["Al", 0.936, 0.9954, 0.4398], ["O", 0.2354, 0.846, 0.5648], ["O", 0.5956, 0.2734, 0.4779], ["Al", 0.815, 0.2163, 0.8344], ["Al", 0.0655, 0.6974, 0.5629], ["O", 0.0612, 0.9786, 0.4059], ["O", 0.448, 0.1679, 0.7732], ["Zr", 0.7874, 0.0505, 0.5915], ["O", 0.022, 0.1512, 0.4776], ["Zr", 0.2784, 0.8775, 0.4733], ["O", 0.6703, 0.2391, 0.7085], ["O", 0.982, 0.5577, 0.7471], ["O", 0.0936, 0.5865, 0.3879], ["O", 0.9103, 0.8887, 0.3068], ["Al", 0.7114, 0.117, 0.7268], ["Zr", 0.3125, 0.548, 0.4963], ["O", 0.5482, 0.5204, 0.586], ["Zr", 0.3828, 0.6248, 0.3316], ["O", 0.8794, 0.8679, 0.878], ["O", 0.7686, 0.3287, 0.3514], ["O", 0.0736, 0.725, 0.4855], ["O", 0.1227, 0.4352, 0.4636], ["Zr", 0.7462, 0.9003, 0.3255], ["Zr", 0.0559, 0.2331, 0.7516], ["O", 0.0295, 0.7682, 0.8969], ["H", 0.0686, 0.3911, 0.2178], ["H", 0.9865, 0.4656, 0.2714], ["H", 0.5918, 0.6744, 0.264], ["H", 0.7253, 0.7639, 0.2278], ["H", 0.8639, 0.8861, 0.915], ["H", 0.973, 0.6716, 0.897], ["H", 0.2815, 0.0843, 0.8709], ["H", 0.965, 0.8085, 0.8872]]}, "structure_after_r2scan": {"lattice_angstrom": [[11.46, 0.0, 0.0], [-5.73, 9.924, 0.0], [0.0, 0.0, 24.461]], "sites_fractional": [["Mo", 0.1758, 0.5943, 0.0692], ["Se", 0.8416, 0.2609, 0.0], ["Se", 0.8391, 0.258, 0.1362], ["Mo", 0.3424, 0.9275, 0.0701], ["Se", 0.0089, 0.594, 0.0022], ["Se", 0.0088, 0.5921, 0.1378], ["Mo", 0.175, 0.0941, 0.0702], ["Se", 0.842, 0.7588, 0.0037], ["Se", 0.8419, 0.7607, 0.1379], ["Mo", 0.3432, 0.4269, 0.0687], ["Se", 0.0087, 0.0933, 0.0014], ["Se", 0.0078, 0.0952, 0.1378], ["Mo", 0.5088, 0.7601, 0.0692], ["Se", 0.1756, 0.4274, 0.001], ["Se", 0.1767, 0.4267, 0.1354], ["Mo", 0.5085, 0.26, 0.0695], ["Se", 0.1755, 0.9274, 0.003], ["Se", 0.1763, 0.9281, 0.1387], ["Mo", 0.6742, 0.5924, 0.0703], ["Se", 0.3414, 0.2589, 0.0014], ["Se", 0.3427, 0.261, 0.1377], ["Mo", 0.8418, 0.9279, 0.0698], ["Se", 0.5099, 0.5938, 0.0012], ["Se", 0.5072, 0.5928, 0.1375], ["Mo", 0.6746, 0.0937, 0.0678], ["Se", 0.3421, 0.7613, 0.0015], ["Se", 0.3425, 0.7601, 0.1376], ["Mo", 0.8415, 0.4263, 0.0692], ["Se", 0.5066, 0.0932, 0.0009], ["Se", 0.5101, 0.0943, 0.1374], ["Mo", 0.0099, 0.7604, 0.0707], ["Se", 0.6749, 0.4271, 0.0016], ["Se", 0.6751, 0.4257, 0.1379], ["Mo", 0.0071, 0.2598, 0.0686], ["Se", 0.6753, 0.926, 0.0007], ["Se", 0.6744, 0.9291, 0.1365], ["O", 0.5254, 0.8448, 0.336], ["O", 0.3204, 0.0107, 0.2989], ["Al", 0.0462, 0.5221, 0.8019], ["O", 0.7383, 0.0742, 0.6665], ["Al", 0.8181, 0.9656, 0.8318], ["O", 0.8586, 0.2097, 0.7644], ["Al", 0.7424, 0.725, 0.7436], ["Al", 0.8292, 0.5032, 0.3333], ["O", 0.0494, 0.7998, 0.3252], ["O", 0.2122, 0.4038, 0.5547], ["O", 0.074, 0.2479, 0.6717], ["O", 0.2055, 0.2251, 0.783], ["Al", 0.5601, 0.8205, 0.7394], ["O", 0.3412, 0.1697, 0.3782], ["Zr", 0.3092, 0.074, 0.59], ["O", 0.2486, 0.8064, 0.7242], ["O", 0.1812, 0.1555, 0.569], ["Zr", 0.4286, 0.2873, 0.4412], ["Zr", 0.5435, 0.7059, 0.6233], ["Zr", 0.6245, 0.3822, 0.7549], ["O", 0.7464, 0.5829, 0.3044], ["O", 0.5231, 0.7033, 0.4867], ["O", 0.6535, 0.4467, 0.6715], ["O", 0.7104, 0.5737, 0.7749], ["O", 0.4732, 0.8106, 0.6729], ["O", 0.0452, 0.8467, 0.7959], ["O", 0.9758, 0.5528, 0.2907], ["Zr", 0.3073, 0.8028, 0.64], ["Al", 0.1588, 0.845, 0.8452], ["Al", 0.7353, 0.4398, 0.5011], ["Al", 0.8675, 0.7443, 0.3389], ["O", 0.3171, 0.7369, 0.4845], ["O", 0.1633, 0.6875, 0.8292], ["O", 0.9771, 0.303, 0.3851], ["Zr", 0.03, 0.2629, 0.306], ["O", 0.8733, 0.6235, 0.3907], ["Zr", 0.0834, 0.4212, 0.6071], ["O", 0.4889, 0.5674, 0.2992], ["O", 0.0852, 0.5653, 0.5649], ["O", 0.8171, 0.1182, 0.3022], ["Al", 0.4491, 0.1684, 0.3236], ["Al", 0.3203, 0.204, 0.7383], ["O", 0.1759, 0.5644, 0.6715], ["O", 0.49, 0.2525, 0.6012], ["O", 0.5263, 0.3255, 0.2968], ["O", 0.6245, 0.8979, 0.5676], ["O", 0.7417, 0.1714, 0.4567], ["Al", 0.1733, 0.2524, 0.5172], ["O", 0.2843, 0.2067, 0.6632], ["Al", 0.3082, 0.7813, 0.7864], ["O", 0.79, 0.0842, 0.8632], ["Zr", 0.7423, 0.1694, 0.3706], ["Al", 0.9114, 0.851, 0.624], ["O", 0.9411, 0.3963, 0.8457], ["Zr", 0.1433, 0.0114, 0.336], ["Al", 0.7347, 0.6155, 0.5729], ["O", 0.3744, 0.5182, 0.6673], ["O", 0.3834, 0.9967, 0.6444], ["O", 0.4526, 0.3786, 0.7322], ["O", 0.7145, 0.5814, 0.4976], ["O", 0.909, 0.406, 0.6471], ["Al", 0.0144, 0.5579, 0.682], ["Al", 0.3965, 0.915, 0.3357], ["Al", 0.4856, 0.8266, 0.5211], ["O", 0.5465, 0.4597, 0.3988], ["O", 0.9295, 0.0178, 0.6138], ["O", 0.1858, 0.0187, 0.8627], ["O", 0.682, 0.1785, 0.5666], ["O", 0.664, 0.7784, 0.2498], ["O", 0.7371, 0.7598, 0.604], ["O", 0.8243, 0.8673, 0.4777], ["O", 0.7235, 0.7515, 0.3713], ["O", 0.3504, 0.9266, 0.8273], ["Al", 0.291, 0.5555, 0.7198], ["O", 0.2815, 0.7452, 0.3054], ["Zr", 0.6934, 0.3116, 0.6277], ["O", 0.8863, 0.7954, 0.6978], ["O", 0.1944, 0.0309, 0.7388], ["Zr", 0.936, 0.2984, 0.4804], ["O", 0.613, 0.7156, 0.7013], ["Al", 0.1166, 0.6922, 0.3261], ["O", 0.1255, 0.1634, 0.3022], ["O", 0.1, 0.9579, 0.6399], ["O", 0.1501, 0.4545, 0.767], ["O", 0.5678, 0.9862, 0.7603], ["O", 0.9375, 0.2564, 0.5604], ["Al", 0.1094, 0.0354, 0.7997], ["Al", 0.1368, 0.4727, 0.3923], ["O", 0.9968, 0.3531, 0.242], ["O", 0.3356, 0.0897, 0.5014], ["O", 0.3833, 0.7007, 0.5758], ["O", 0.7527, 0.4637, 0.572], ["O", 0.0782, 0.7133, 0.646], ["O", 0.4898, 0.9745, 0.4958], ["O", 0.9658, 0.0518, 0.7905], ["Al", 0.9849, 0.6135, 0.4385], ["O", 0.3253, 0.5708, 0.4071], ["O", 0.5432, 0.0888, 0.3484], ["O", 0.2967, 0.8912, 0.3954], ["O", 0.8124, 0.0209, 0.3954], ["O", 0.7054, 0.8436, 0.7834], ["O", 0.8827, 0.4555, 0.4723], ["Zr", 0.0849, 0.8416, 0.7135], ["Zr", 0.6794, 0.7018, 0.4503], ["Al", 0.4976, 0.0755, 0.8003], ["O", 0.6535, 0.2201, 0.8199], ["O", 0.1838, 0.4592, 0.3235], ["Zr", 0.459, 0.3953, 0.6478], ["O", 0.3934, 0.6948, 0.767], ["O", 0.9194, 0.7298, 0.5772], ["Al", 0.1062, 0.124, 0.6361], ["Al", 0.6056, 0.1441, 0.5019], ["O", 0.313, 0.3487, 0.4744], ["Al", 0.5689, 0.4799, 0.3247], ["Al", 0.9328, 0.0114, 0.44], ["O", 0.2322, 0.8606, 0.5656], ["O", 0.5946, 0.2878, 0.4798], ["Al", 0.8107, 0.2324, 0.835], ["Al", 0.0621, 0.7123, 0.5638], ["O", 0.0575, 0.9922, 0.4067], ["O", 0.4435, 0.182, 0.7738], ["Zr", 0.7847, 0.0632, 0.5935], ["O", 0.0192, 0.1667, 0.4783], ["Zr", 0.276, 0.8921, 0.4744], ["O", 0.6661, 0.25, 0.7077], ["O", 0.9775, 0.5709, 0.748], ["O", 0.0905, 0.6004, 0.3887], ["O", 0.9088, 0.9031, 0.3066], ["Al", 0.7069, 0.1287, 0.7274], ["Zr", 0.3106, 0.5626, 0.4965], ["O", 0.5462, 0.5361, 0.5874], ["Zr", 0.3803, 0.6375, 0.332], ["O", 0.8663, 0.8782, 0.8797], ["O", 0.7664, 0.343, 0.3548], ["O", 0.0709, 0.7393, 0.4864], ["O", 0.1201, 0.4504, 0.4643], ["Zr", 0.7451, 0.9157, 0.3238], ["Zr", 0.0513, 0.247, 0.7531], ["O", 0.0181, 0.7698, 0.8972], ["H", 0.0703, 0.4067, 0.2172], ["H", 0.983, 0.4803, 0.2711], ["H", 0.5933, 0.6851, 0.2629], ["H", 0.7298, 0.7668, 0.229], ["H", 0.85, 0.8962, 0.9164], ["H", 0.9643, 0.6726, 0.8969], ["H", 0.2634, 0.0931, 0.8792], ["H", 0.9545, 0.8078, 0.8889]]}, "definitions": "The barrier for holes is the channel's valence edge less the insulator's, and that for electrons is the insulator's conduction edge less the channel's. By our own rule, the glass's valence edge passes over one filled level for every 20 anions, which in oxides usually puts it 0.2 to 0.7 eV under the highest, and with nitrogen can put it further. Its conduction edge passes over up to as many empty levels that are spread over fewer than ten atoms.", "run_times": ["r²SCAN and HSE06 on the channel in our DFT code, 2 runs (3 to 12 atoms): 10 to 58 s each on 16 vCPUs (AMD EPYC).", "melt, quench and vibrations of the glass with PET-MAD, 6 runs (108 atoms): 985 to 3,198 s each on 4 vCPUs (AMD EPYC, Intel Xeon).", "r²SCAN relaxation of the glass in our DFT code, 6 runs (108 atoms): 69 to 282 s each on 16 vCPUs (AMD EPYC, Intel Xeon).", "levels of the glass in our DFT code, once with HSE06 and twice with dielectric-dependent PBE0, 6 runs (108 atoms): 236 to 320 s each on 16 vCPUs (AMD EPYC).", "melt and quench of the film with PET-MAD, 16 runs (147 atoms): 2,376 to 3,524 s each on 4 vCPUs (AMD EPYC).", "relaxation of the sheet on the film with PET-MAD and D3, 16 runs (183 atoms): 466 to 1,079 s each on 4 vCPUs (AMD EPYC).", "r²SCAN+rVV10 relaxation of the stack in our DFT code, 16 runs (183 atoms): 92 to 202 s each on 16 vCPUs (AMD EPYC, Intel Xeon)."]}